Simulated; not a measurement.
{"formula": "TlGe2VBr8", "space_group": "P-3", "property": "refractive index and optical absorption", "method": {"name": "r²SCAN+U+rVV10 by independent particles, moved to HSE06's gap, without excitons, local fields, phonons or spin–orbit coupling", "program": "dft", "known_error": "We have no test on magnets, and in our tests on 54 other crystals with direct gaps over 1.2 eV, it missed the refractive index measured below the gap by 3% on average."}, "notes": ["In a magnet one shift for all transitions is crude, and those within an ion's own shell, which colour many such crystals, are missing. If p, d or f levels of Tl form a band edge, spin–orbit coupling mixes them, which can brighten a weak or forbidden transition, though not one that parity forbids, and can shrink the spread between polarisations.", "HSE06 can hold up moments and open a false gap in a compound that is really a metal, as many with one d electron or a mixed valence are.", "The onsets share the error of HSE06's gap. In our tests on 44 magnetic insulators of 3d metals, HSE06 missed the measured gap, mostly an edge of absorption, by 0.7 eV on average, and was usually too wide.", "The remaining notes are on the crystal's structure and ground state.", "In our tests on five chlorides and bromides, the gap in r²SCAN with a U was up to 1.5 eV too narrow.", "r²SCAN+U+rVV10 can choose the wrong magnetic order, or give one to a crystal that really has none."], "caution": "Some of these results are doubtful; see the notes after them.", "values": {"refractive_index_at_long_wavelengths": 2.21, "electronic_permittivity": 4.9, "refractive_index_at_589_nm": 2.43, "refractive_index_at_589_nm_by_polarisation": {"across c": 2.46, "along c": 2.36}, "birefringence_at_long_wavelengths": 0.002, "birefringence_at_589_nm": 0.121, "abbe_number": null, "onset_of_direct_absorption_at_1_per_μm_eV": 2.19, "onset_above_band_gap_eV": 0.02, "onset_of_direct_absorption_at_10_per_μm_eV": 4.12, "direct_absorption_at_589_nm_per_μm": 0, "efficiency_of_an_ideal_solar_cell_0.5_μm_thick_by_direct_absorption_percent": 16.1}, "structure": {"cell": {"a": 6.932, "c": 8.471}, "sites": [["Tl", "1a", 0, 0, 0], ["Ge", "2d", "1/3", "2/3", 0.3314], ["V", "1b", 0, 0, 0.5], ["Br", "2d", "1/3", "2/3", 0.0475], ["Br", "6g", 0.0689, 0.3265, 0.6745]], "relaxed_in": "r²SCAN+U+rVV10 (U = 1 eV on V)", "starting_structure": "a calculated one from the Alexandria database"}, "ground_state": {"method": "r²SCAN+U+rVV10", "program": "dft", "energy_above_hull_meV_per_atom": 61, "magnetic_order": "antiferromagnetic", "kind_of_order_is_decided_in_this_method": false}, "notes_on_the_results": {"notes": ["Every transition is moved up by 0.97 eV, which makes the least direct gap 2.19 eV, as in HSE06. The band gap in HSE06 is 2.17 eV, and without phonons nothing is absorbed between the two.", "The transition across r²SCAN+U+rVV10's least direct gap is weak: its Kane energy 2|p|²/m is 0.03 eV, as a mean over polarisations (0.05 across c and 0.00 along c). The first transition at that point whose mean Kane energy is 1 eV or more lies 2.25 eV higher.", "Some polarisation reaches 1 per μm at 2.19 eV, and at 2.31 eV all of them do, a spread of 0.12 eV. By axis, it is first reached at 2.19 eV across c and 2.31 eV along c.", "Up to 9 eV, the mean ε₂, smoothed by 0.1 eV, has peaks of 0.74 at 2.3 eV, 0.85 at 3.0 eV, 6.3 at 5.1 eV and 7.1 at 7.1 eV.", "The mean index doesn't rise from 656 nm to 486, where it is 2.34 and 2.27, so it has no Abbe number.", "Sunlight (AM1.5G) offers 11.2 mA/cm² above the band gap of 2.17 eV, of which a film 500 nm thick on a mirror, with no reflection at its front, absorbs 9.4. With only the radiative loss of a perfect absorber with that gap, a film's efficiency would be 16.1%.", "The order of its spins splits polarisations that the given structure makes alike, so the spread of the onsets is unsure, and the birefringence may owe something to that order.", "The remaining notes are on the crystal's structure and ground state.", "The crystal's relaxation began in space group P-1 with 12 atoms in the primitive cell, and ended within 0.03 Å of the higher symmetry of space group P-3.", "The magnetic order is undecided, since the lowest states are too close to rank with confidence.", "The gap depends on the order: in r²SCAN+U+rVV10 and on the same k-points, another state, with a net moment of 2.0 μB per formula unit, has a gap that is 0.09 eV narrower."]}, "run_times": {"this_property": ["HSE06 single point with band energies (24 atoms, 12 k-points, bands at 10 k-points, spin-polarised): 63 s on 32 vCPUs (AMD EPYC).", "r²SCAN+U+rVV10 single point with independent-particle optics (24 atoms, 60 k-points, 30-point k-mesh for the optics, 244 bands, k·p interpolation between the k-points, spin-polarised): 3.8 min on 16 vCPUs (Intel Xeon).", "r²SCAN+U+rVV10 single point with independent-particle optics (24 atoms, 60 k-points, 1 k-point for the optics, 48 empty bands, spin-polarised): 2.1 min on 16 vCPUs (Intel Xeon).", "Together these used 2.1 vCPU-hours."]}}